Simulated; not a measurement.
{"formula": "K3Bi3UTe8", "space_group": "R-3m", "property": "orbital make-up of the electronic states", "method": {"name": "r²SCAN+rVV10, with Löwdin's projections of the states", "program": "our DFT code", "known_error": "In our tests on 61 crystals, our DFT code and VASP agreed within 0.05 eV on a centre and 1 point on a share nine times in ten, but another choice of orbitals often changes a share by 10 to 60% of itself, and typically moves a centre by 0.1 eV, or by 0.3 for an early metal's d and 0.7 for a metal's p."}, "notes": ["Our DFT code projects the states on free atoms' orbitals, made orthogonal by Löwdin's method, and our own script averages over energy, so counts and shares are approximate.", "A shell's centre is the mean energy of the middle 80% of its filled states, over all its element's atoms, and its marks are the means around their 10% and 90% points. Its count includes its share of the bonds, so a formally empty shell has one too.", "In reality the 5f states of U are much changed by spin–orbit coupling and by correlation, which are left out, so their figures are only a rough guide.", "The shares of the highest filled and the lowest empty state are means over any states that are degenerate with them. Those within 0.3 eV can differ, since a flatter band nearby can outweigh that state.", "The rest of the states lies in shells that aren't named, such as most elements' outer s, or in no orbital, as between the atoms. Most metals' empty p shells aren't projected on, so their neighbours' counts and shares take in part of that weight.", "The d shell of U is wide enough to take in part of the neighbours' states, so its weight in the filled states can be too high.", "These states are calculated without spin–orbit coupling, which would split Bi 6p and Te 5p, and could mix or swap the make-up of the band edges.", "The remaining notes are on the crystal's structure and ground state.", "A partly filled 5f shell has several states in r²SCAN, and a calculation can end in one that is up to 0.1 eV per atom above the lowest, with another gap and another ranking of the magnetic orders.", "The ground state's moments on uranium are the spins alone, without the orbital moments that spin–orbit coupling brings. The real moments on uranium, and their order, may be quite different, or they may vanish.", "The ground state's band edges weren't searched for again with spin–orbit coupling, so its gap with that may be too wide. The ground state's two gaps alone don't show whether spin–orbit coupling has inverted the bands.", "With moments on an open 5f shell, the gap in r²SCAN+rVV10 was typically one to two thirds of HSE06's in our tests, both without spin–orbit coupling, which may narrow them.", "With spin–orbit coupling a gap in r²SCAN+rVV10 is usually too narrow, unless the bands are inverted, so it needn't be nearer the real one than the gap without.", "r²SCAN+rVV10 can choose the wrong magnetic order, or give one to a crystal that really has none."], "caution": "The crystal's structure or ground state is in some doubt; see the notes after the results.", "structure": {"cell": {"a": 8.979, "c": 24.775}, "sites": [["K", "9d", 0.5, 0, 0.5], ["Bi", "9e", 0.5, 0, 0], ["U", "3a", 0, 0, 0], ["Te", "6c", 0, 0, 0.2615], ["Te", "18h", 0.1643, 0.8357, 0.0704]], "relaxed_in": "r²SCAN+rVV10", "starting_structure": "a calculated one from the Alexandria database"}, "values": {"filled_shells": {"K 3p": {"electrons_per_atom": 6.0, "centre_eV": -14.06, "lower_mark_eV": -14.1, "upper_mark_eV": -14.0}, "Bi 6s": {"electrons_per_atom": 2.0, "centre_eV": -10.56, "lower_mark_eV": -12.5, "upper_mark_eV": -4.1}, "Bi 6p": {"electrons_per_atom": 2.5, "centre_eV": null, "lower_mark_eV": null, "upper_mark_eV": -2.1}, "U 6d": {"electrons_per_atom": 2.4, "centre_eV": null, "lower_mark_eV": null, "upper_mark_eV": -1.1}, "U 5f": {"electrons_per_atom": 2.9, "centre_eV": -0.46, "lower_mark_eV": -1.3, "upper_mark_eV": 0.0}, "Te 5s": {"electrons_per_atom": 1.8, "centre_eV": -10.25, "lower_mark_eV": -11.6, "upper_mark_eV": -8.3}, "Te 5p": {"electrons_per_atom": 4.6, "centre_eV": -1.74, "lower_mark_eV": -3.5, "upper_mark_eV": -0.7}}, "shares_within_0.3_eV_of_the_valence_band_top_percent": {"U 5f": 75, "Te 5p": 22, "Bi 6p": 1, "the rest": 1}, "shares_within_0.3_eV_of_the_conduction_band_bottom_percent": {"U 5f": 76, "Te 5p": 19, "Bi 6p": 2, "the rest": 2}, "shares_of_the_highest_filled_state_percent": {"U 5f": 65, "Te 5p": 34, "the rest": 1}, "shares_of_the_lowest_empty_state_percent": {"U 5f": 76, "Te 5p": 18, "Bi 6p": 2, "the rest": 3}}, "ground_state": {"method": "r²SCAN+rVV10", "program": "our DFT code", "energy_above_hull_meV_per_atom": 32, "magnetic_order": "antiferromagnetic", "kind_of_order_is_decided_in_this_method": false}, "notes_on_the_results": {"notes": ["Part of Bi 6p lies far down, among the s bands, which pull its lower mark down to −8.8 eV, and can pull its centre too, which comes out at −3.53 eV, so neither is given as a value.", "Part of U 6d lies far down, among the s bands, which pull its lower mark down to −10.4 eV, and can pull its centre too, which comes out at −3.02 eV, so neither is given as a value.", "Energies are from the valence-band top, and states are counted down to −12 eV, or −17 for K 3p, Bi 6s, Bi 6p, U 6d, Te 5s and Te 5p. A shell may have gaps between its marks, so its centre is a mean and needn't be a level. Weight in a distant band can pull a mark far out, and the centre too.", "The highest energy at which K 3p holds most of the states is −13.99 eV, and the next band begins 1.20 eV above that.", "The remaining notes are on the crystal's structure and ground state.", "The magnetic order is undecided, since the lowest states are too close to rank with confidence.", "The gap depends on the order: in r²SCAN+rVV10 and on the same k-points, another state, with a net moment of 2.0 μB per formula unit, has a gap that is 0.12 eV narrower.", "In its magnetic order, a distortion strains the crystal by up to 0.4%, which is averaged out in the structure that is given."]}, "run_times": {"this_property": ["Our DFT code, r²SCAN+rVV10 single point with density of states (30 atoms, 36 k-points, 210-point k-mesh for the density of states, spin-polarised): 14 min on 16 vCPUs (Intel Xeon)."]}}